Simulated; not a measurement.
{"formula": "MnCuSb2", "space_group": "Amm2", "property": "plasma frequency and Fermi velocity", "method": {"name": "r²SCAN", "program": "The DFT code and BoltzTraP2 26.3.1", "known_error": "In our tests on 28 metals, its plasma frequencies missed the measured ones by 13% in the median and were mostly too high, most of all in the magnets Fe and FeSn, at 1.7 and 2.6 times the measured."}, "notes": ["BoltzTraP2 interpolated the bands from 428 irreducible k-points. The sums over the Fermi surface are at 300 K, without spin–orbit coupling. The plasma frequency is Drude's, unscreened. All electrons are taken to have one mean free path λ, which isn't calculated. Correlations that make electrons heavier are left out.", "These are the figures of the magnetic order that is given, and can change much with that order.", "The remaining notes are on the crystal's structure and ground state.", "r²SCAN can give a metal moments that are too large, or that the real one lacks, and can choose the wrong order."], "caution": "The crystal's structure or ground state is in some doubt; see the notes after the results.", "values": {"plasma_frequency_eV": 6.8, "rms_fermi_velocity_1e5_m_per_s": 8.71, "resistivity_times_mean_free_path_1e-16_ohm_m2": 9.78, "lowest_plasma_frequency_eV": 6.67, "highest_plasma_frequency_eV": 6.89, "resistivity_times_mean_free_path_along_best_axis_1e-16_ohm_m2": 9.23, "resistivity_times_mean_free_path_along_worst_axis_1e-16_ohm_m2": 10.3, "spin_polarisation_of_current_percent": 26}, "structure": {"cell": {"a": 4.019, "b": 3.832, "c": 10.111}, "sites": [["Mn", "2a", 0, 0, 0], ["Cu", "2b", 0.5, 0, 0.1702], ["Sb", "2a", 0, 0, 0.7183], ["Sb", "2b", 0.5, 0, 0.4397]], "relaxed_in": "r²SCAN", "starting_structure": "a calculated one from the Alexandria database"}, "ground_state": {"method": "r²SCAN", "program": "dft", "energy_above_hull_meV_per_atom": 150, "magnetic_order": "ferromagnetic"}, "notes_on_the_results": {"notes": ["The plasma frequency is 6.89 eV along a, 6.84 along b and 6.67 along c, with a root mean square of 6.80.", "The resistivity times λ is 9.23 × 10⁻¹⁶ Ω m² along a, 9.85 along b and 10.3 along c, with a harmonic mean of 9.78.", "The mean plasma frequency is 5.40 eV for the majority spin and 4.13 eV for the minority spin, which add in squares. In these sums the two spins have 0.22 and 0.23 states per eV and atom, with root-mean-square velocities of 9.88 and 7.41 × 10⁵ m/s. With one relaxation time, the current's spin polarisation is 26%, in favour of the majority spin.", "The remaining notes are on the crystal's structure and ground state.", "Another structure of this formula, one built by analogy in space group P-3m1, lies 105 meV per atom below the crystal."]}, "run_times": {"this_property": ["r²SCAN single point with band energies, 3 runs (4 atoms, 3,024 k-points, spin-polarised): from 39 s (bands at 168 k-points) to 62 s (bands at 320 k-points) on 16 vCPUs (Intel Xeon), summing to 2.4 min.", "BoltzTraP2, band interpolation and Boltzmann transport, 2 runs (4 atoms, 9 bands): 16 s (168 irreducible k-points) and 16 s (428 irreducible k-points) on 4 vCPUs (AMD EPYC).", "Together these used 41 vCPU-minutes."]}}